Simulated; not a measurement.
{"formula": "Fe6Ga2B", "space_group": "P-62m", "property": "phonon-limited electrical resistivity", "method": {"name": "Harmonic phonons and their coupling to each spin's electrons by linear response in PBEsol, without spin–orbit coupling, and then the Boltzmann equation with the spins held in the ground state's order, whose result our own script scales to the converged plasma energies", "program": "dft", "known_error": "It leaves out magnons and disorder of the spins, and in our tests it gave 0.24 to 0.79 times the measured resistivities of seven magnets that are ordered at 300 K, and Fe's current a polarisation of 21%, against 77% measured in a film (arXiv:2412.20531)."}, "notes": ["The mesh of phonons stands for a supercell 11 Å wide.", "The resistivity that is given without an axis is the inverse of the conductivity's mean over directions, any mean free path is a mean too, and each plasma energy a root mean square.", "The current is shared between the spins by Ziman's formula, as if only phonons scattered, and no collision flipped a spin.", "Magnons and disorder of the spins are left out. They add to the resistivity and mix the two spins' currents, the more so the nearer the ordering temperature is, which isn't calculated here.", "A magnet's phonons are interpolated plainly, with no correction from the mesh for the Fermi surface, which can put λ a fifth or more off.", "These numbers are for spins that are held in order, which can itself make directions differ. If the real crystal orders only below 300 K, or not at all, then at 300 K its current isn't polarised, and any disordered moments may scatter more than the phonons do.", "It's in PBEsol since we don't run r²SCAN's linear response on magnets.", "The remaining notes are on the crystal's structure and ground state.", "r²SCAN puts the magnetic metals Cr, Fe and Co too low in energy beside many of their compounds, so one that has been made can seem unstable, most of all where that element is among its competing phases.", "r²SCAN can give a metal moments that are too large, or that the real one lacks, and can choose the wrong order."], "caution": "Some of these results are doubtful; see the notes after them.", "structure": {"cell": {"a": 6.432, "c": 2.912}, "sites": [["Fe", "3f", 0.2397, 0, 0], ["Fe", "3g", 0.6399, 0, 0.5], ["Ga", "2c", "1/3", "2/3", 0], ["B", "1b", 0, 0, 0.5]], "relaxed_in": "r²SCAN", "starting_structure": "a calculated one from the Alexandria database"}, "values": {"resistivity_300K_microohm_cm": 21, "resistivity_by_axis_300K_microohm_cm": {"a": 26, "c": 15}, "current_weighted_mean_free_path_300K_nm": 9.0, "currents_spin_polarisation_towards_the_majority_percent": 89, "largest_size_of_that_polarisation_along_any_direction_percent": 92, "carriers_by_spin": {"majority": {"plasma_energy_eV": 3.5, "states_at_fermi_level_per_eV_per_atom": 0.25, "electron_phonon_coupling_lambda": 0.24, "transport_electron_phonon_coupling": 0.25}, "minority": {"plasma_energy_eV": 1.8, "states_at_fermi_level_per_eV_per_atom": 0.66, "electron_phonon_coupling_lambda": 1.13, "transport_electron_phonon_coupling": 1.07}}}, "ground_state": {"method": "r²SCAN", "program": "dft", "energy_above_hull_meV_per_atom": 21, "magnetic_order": "ferromagnetic"}, "notes_on_the_results": {"notes": ["The values aren't for the structure given, but for the one to which it relaxes again in PBEsol, where its volume is 5.2% smaller. The moments within its atoms' spheres are 20% below the ground state's, and its net moment is 12.44 μB per formula unit, against the ground state's 15.00.", "Any mean free path isn't scaled to the converged plasma energies, and its convergence wasn't checked. With an eighth of the points on the mesh for the Fermi surface, the resistivity differs by up to 2%. For any spin that carries much of the current, the full mesh's density of states is within 3% of the converged one. The phonons' own mesh wasn't refined."]}, "run_times": {"this_property": ["PBEsol single point, 2 runs (9 atoms, spin-polarised): 7 s (128 k-points) and 19 s (1,088 k-points) on 4 vCPUs (Intel Xeon 6975P-C).", "PBEsol relaxation (9 atoms, 468 k-points, spin-polarised, 6 steps): 20 s on 4 vCPUs (AMD EPYC).", "PBEsol DFPT electron–phonon coupling with its ground state and Boltzmann resistivity (9 atoms, 432 k-points, 16-point q-mesh, 8,192-point fine k- and q-mesh, spin-polarised): 44 min on 60 vCPUs (AMD EPYC).", "Together these used 44 vCPU-hours."]}}